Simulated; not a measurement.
{"formula": "NH4GdP4O12", "space_group": "C2/c", "property": "magnetocrystalline anisotropy and orbital moments", "method": {"name": "r²SCAN with spin–orbit coupling, in the projected form, by second variation, and then self-consistently", "program": "dft", "known_error": "On insulators of Gd and Eu in our tests, the results that passed our checks missed the measured anisotropy by up to 0.4 meV for each such atom. r²SCAN has no unique form for spins that can tilt. On 60 random magnets with small cells, in the DFT code but with older PAW data and coarser k-meshes, the spin–orbit part in its multicollinear form, which we trust less, differed from the projected form's by a median of 21%, and had the other sign for 6."}, "notes": ["These values belong to the calculated collinear order, which may well not be the real one, and another order would have others.", "A half-filled f shell has next to no orbital moment, so its own anisotropy is small. In our tests on gadolinium and on compounds of it and of europium, the results that passed our checks missed the measured anisotropy by up to 0.4 meV for each such atom in insulators, in r²SCAN, and by up to 1.8 in metals, in PBEsol.", "The anisotropy is for 0 K, and includes the dipolar energy. We haven't tested the orbital moments against measurements.", "The remaining notes are on the crystal's structure and ground state.", "The gap in r²SCAN is typically 20 to 30% too narrow, by our tests.", "r²SCAN can choose the wrong magnetic order, or give one to a crystal that really has none."], "caution": "Some of these results are doubtful; see the notes after them.", "structure": {"cell": {"a": 7.851, "b": 12.494, "c": 10.505, "beta": 110.31}, "sites": [["N", "4e", 0, 0.1804, 0.25], ["H", "8f", 0.0574, 0.1306, 0.3321], ["H", "8f", 0.0985, 0.2271, 0.2344], ["Gd", "4e", 0, 0.8801, 0.25], ["P", "8f", 0.0403, 0.3297, 0.9974], ["P", "8f", 0.2172, 0.4784, 0.437], ["O", "8f", 0.0559, 0.2441, 0.5998], ["O", "8f", 0.0689, 0.4281, 0.9104], ["O", "8f", 0.1001, 0.3737, 0.4347], ["O", "8f", 0.1453, 0.0079, 0.424], ["O", "8f", 0.2087, 0.3021, 0.1128], ["O", "8f", 0.2238, 0.0283, 0.682]], "relaxed_in": "r²SCAN", "starting_structure": "a measured one from the Crystallography Open Database"}, "values": {"anisotropy_constant_MJ_per_m3": 0.069, "anisotropy_energy_meV_per_magnetic_atom": 0.1, "easy_axis": "[1 0 0.17]", "hard_axis": "b", "direction_is_clear_of_the_known_error": false, "spin_magnetisation_T": 0.34, "orbital_moments_μB": {"spins along [1 0 0.17]": {"Gd": 0.014}, "spins along [0.17 0 1]": {"Gd": 0.013}}}, "ground_state": {"method": "r²SCAN", "program": "dft", "energy_above_hull_meV_per_atom": 0, "magnetic_order": "ferromagnetic", "kind_of_order_is_decided_in_this_method": false}, "notes_on_the_results": {"notes": ["Spin–orbit coupling is added to the collinear state by second variation, and then self-consistently. In r²SCAN the spin moments within atomic spheres are Gd 6.89 μB. Without spin–orbit coupling, and on a rough k-mesh, the gap is about 5.1 eV. With the coupling, the narrowest in the self-consistent runs is 4.87 eV.", "The easiest direction comes out as [1 0 0.17]. Spins along [0.17 0 1] cost 0.103 meV per magnetic atom more, and along b, the hardest, 0.109. The barrier between the first two is K = 0.069 MJ/m³. K is less than semilocal functionals can miss by for half-filled f shells, so which direction is easier isn't settled.", "In meV per magnetic atom, the energy along [0.17 0 1] less that along [1 0 0.17] is made of +0.117 from spin–orbit coupling in second variation, −0.001 from making it self-consistent and −0.012 from the dipolar fields between the atoms (without a sample's shape). Half the change in each element's spin–orbit energy is N +0.000, H +0.000, Gd +0.119, P −0.002, O +0.000. That splits what two elements cause together equally between them, and would add up to the first part if second order were exact.", "Orbital moments are means over a site's atoms, projected on orthogonalised (Löwdin) atomic orbitals, in second variation, and positive where parallel to the atom's spin.", "The anisotropy field 2|K|/M would be 0.51 T and the hardness 0.87, but no field, magnetic hardness or energy product is given as a value, since K's sign isn't settled.", "The dipolar part is summed over the spin density of the run without spin–orbit coupling. It leaves out each atom's field on itself, taking an atom to be all the points that lie nearest to it.", "In its projected form, r²SCAN sees the spin density only along the direction that is being tested, so a tilt of the spins away from that direction has no exchange field.", "The finest k-mesh has 216 points, with a smearing of 0.05 eV. The directions are compared by their free energies at that smearing. The PAW data and the cutoff, of 594 eV, are the defaults of the DFT code.", "The remaining notes are on the crystal's structure and ground state.", "The magnetic order is undecided, since the lowest states are too close to rank with confidence."]}, "run_times": {"this_property": ["r²SCAN single point (44 atoms, 3×3×3 k-mesh, spin-polarised): 33 s on 16 vCPUs (Intel Xeon).", "NumPy and SciPy, dipolar sum over the spin density: 45 s on 16 vCPUs (Intel Xeon).", "r²SCAN single point with force-theorem magnetic anisotropy, continued from the converged state (44 atoms, 3×3×3 k-mesh, 6×6×6 k-mesh for the non-self-consistent bands, spin-polarised): 4.9 min on 16 vCPUs (Intel Xeon).", "r²SCAN+SOC single point, 4 runs (44 atoms, 6×6×6 k-mesh, non-collinear): 9.9 to 12 min each on 16 vCPUs (Intel Xeon), summing to 43 min.", "Together these used 13 vCPU-hours."]}}